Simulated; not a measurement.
{"material": "amorphous Ta₆₀Nb₃₀Y₁₀ oxide", "nominal_atomic_percent": {"Nb": 8.82, "O": 70.59, "Ta": 17.65, "Y": 2.94}, "how_its_cells_were_made": "The learned potential PET-MAD-S 1.6 cooled 6 melts of about 102 atoms (starting temperature 4300 to 4500 K) at 96 to 99 K/ps, with its pressure corrected to DFT's, to 45% of their starting temperature, and then to 300 K in a few ps. VASP, in r²SCAN+rVV10 without spin, then relaxed each glass's atoms and volume at 0 K. Springs kept the hot anions from pairing. So fast a quench leaves more disorder than a real glass has, and the composition may really crystallise or unmix.", "cell": "Number 2 of 6. One cell's values scatter about the glass's.", "atoms_in_the_cell": {"Nb": 9, "O": 72, "Ta": 18, "Y": 3}, "structure": {"method": "A learned potential's quench, last relaxed in r²SCAN+rVV10 by our DFT code.", "cubic_cell_side_angstrom": 11.446, "positions_angstrom": {"Nb": [[4.3, 2.02, 8.59], [9.76, 5.54, 9.8], [7.88, 6.24, 1.27], [5.23, 4.31, 6.07], [2.48, 10.79, 6.29], [7.7, 0.34, 10.29], [7.58, 0.07, 3.67], [6.22, 0.48, 6.92], [11.0, 1.27, 7.01]], "O": [[0.06, 5.75, 5.92], [6.63, 6.58, 2.77], [0.05, 11.24, 2.73], [1.56, 7.42, 7.58], [2.92, 0.65, 4.36], [9.95, 2.26, 5.81], [1.57, 9.48, 11.24], [8.03, 8.83, 8.27], [5.24, 9.11, 3.21], [1.81, 2.69, 10.71], [10.62, 8.12, 4.53], [1.12, 8.68, 2.61], [6.62, 7.85, 0.61], [7.31, 7.56, 4.87], [5.72, 2.82, 7.06], [4.32, 0.71, 6.99], [1.86, 5.05, 8.85], [10.89, 4.05, 9.93], [6.44, 4.12, 4.39], [10.73, 9.27, 1.05], [11.03, 6.34, 2.25], [10.06, 11.07, 6.86], [3.49, 7.0, 9.96], [0.01, 3.39, 7.33], [9.11, 4.8, 0.5], [7.28, 0.91, 5.42], [9.4, 9.12, 10.18], [4.48, 5.88, 4.71], [11.18, 6.95, 10.44], [0.72, 4.6, 0.99], [1.86, 7.1, 4.67], [2.46, 2.12, 2.1], [3.73, 4.57, 0.47], [9.7, 6.03, 8.16], [9.05, 0.2, 0.24], [2.54, 4.43, 3.03], [8.68, 5.25, 2.79], [5.62, 0.46, 3.37], [7.34, 10.28, 2.18], [0.21, 1.4, 8.83], [6.64, 5.65, 6.37], [1.12, 0.78, 6.23], [10.76, 3.89, 3.59], [9.06, 4.9, 5.37], [0.47, 0.25, 0.35], [8.92, 0.08, 9.0], [1.31, 9.47, 5.77], [7.25, 2.09, 11.16], [8.77, 7.91, 2.23], [9.06, 0.92, 2.94], [4.06, 5.06, 7.34], [1.13, 3.12, 5.0], [10.5, 8.37, 7.14], [10.51, 2.58, 1.27], [6.25, 7.35, 9.34], [8.03, 4.42, 9.47], [3.96, 10.0, 5.28], [3.06, 10.66, 2.03], [6.44, 5.14, 0.42], [2.63, 2.56, 8.12], [3.83, 0.86, 9.88], [8.55, 6.86, 10.9], [6.29, 10.17, 6.86], [6.45, 0.98, 8.78], [2.49, 10.54, 8.06], [5.18, 3.47, 9.64], [4.3, 7.74, 7.32], [6.8, 10.19, 10.55], [3.57, 7.06, 2.08], [0.01, 9.93, 9.17], [7.89, 9.87, 4.49], [3.99, 3.18, 4.99]], "Ta": [[7.52, 5.59, 4.52], [1.27, 10.26, 1.61], [1.02, 3.47, 9.0], [7.43, 8.35, 10.27], [3.08, 6.17, 3.61], [10.72, 8.05, 2.71], [11.24, 8.76, 10.71], [2.56, 2.57, 4.04], [4.21, 10.73, 3.57], [10.77, 4.05, 5.52], [0.51, 7.63, 6.01], [6.74, 3.76, 10.56], [10.35, 0.77, 1.46], [9.74, 9.7, 8.16], [2.28, 3.57, 0.89], [7.06, 8.61, 3.16], [10.46, 4.45, 1.87], [3.16, 6.6, 8.2]], "Y": [[1.69, 0.11, 9.86], [6.4, 7.87, 7.01], [4.61, 6.61, 0.27]]}}, "density": {"method": "The volume that VASP's r²SCAN+rVV10 gave after the learned potential's quench.", "known_error": "It was 4% from the measured density (root mean square) in 45 oxide glasses and dense films.", "g_per_cm3": 6.1}, "thermal_conductivity": {"method": "Calculated by the harmonic theory of Allen and Feldman, in r²SCAN+rVV10 without spin, by our plane-wave PAW DFT code. That relaxed the cell's atoms again at its volume, to 0.003 eV/Å, and found its force constants by perturbation theory, at 500 eV and Γ. They were interpolated to 4×4×4 wavevectors, with the long-ranged forces of the Born charges. A mode's diffusivity sums its couplings to the others by the heat flux, and we gave that sum's delta function a Gaussian's standard deviation of 1.1 meV, which is four spacings of the lower half of the modes. The modes have Bose–Einstein statistics, and the structure is frozen at every temperature. Anharmonicity, the long free paths of sound waves, any electrons' heat and a film's interfaces are left out.", "known_error": "It usually reads low, and it failed its check on films. For about 55 bulk oxide glasses at room temperature, it gave a median 0.8 of the measured value, and 0.65 to 1.1 for eight in ten. About a quarter of those were measured as diffusivities, which we multiplied by our own heat capacities. For 19 oxide and nitride films the median was 0.8 too, but that range was 0.5 to 1.6, and it predicted the changes between one laboratory's films no better than assuming none. In–Zn and In–Ga–Zn oxides read 0.45 to 0.75, and no oxide of Hf or Zr could be checked. Other temperatures are nearly unchecked, and the cold values can be much lower still, as Si₃N₄'s was at 100 K.", "at_300_k_w_per_m_k": 0.59, "along_x_y_and_z_at_300_k_w_per_m_k": [0.572, 0.609, 0.588], "by_temperature_w_per_m_k": {"100 K": 0.329, "150 K": 0.43, "200 K": 0.5, "250 K": 0.552, "300 K": 0.59, "400 K": 0.64, "500 K": 0.67, "600 K": 0.688}}, "dielectric_response": {"method": "Perturbation theory in r²SCAN+rVV10 by our DFT code, on a shifted 2×2×2 mesh, with the ions' part from the harmonic modes at Γ. One soft mode can dominate that part in a cell.", "known_error": "These weren't themselves checked against measurements. In 356 oxide cells both constants were a median 2% above those of a method in VASP, whose static constant erred by about 25% against measured oxides. That one was 1.6 to 1.8 times too high for five of nine films with much La or Zr, and only 0.4 to 0.6 of the four highest measured constants, those of Nb₂O₅, SrTa₂O₆, LaLuO₃ and a bismuth borate.", "electronic_dielectric_constant": 4.03, "static_dielectric_constant": 15.8, "mean_born_charges_e": {"Nb": 5.57, "O": -2.34, "Ta": 5.84, "Y": 4.28}}, "run_times": ["r²SCAN+rVV10 relaxation, perturbation theory with a field and Allen–Feldman sums in our DFT code (102 atoms): 742 s on 16 vCPUs (AMD EPYC)."]}